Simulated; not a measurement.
{"formula": "ZnS", "space_group": "P3m1", "property": "effective masses", "method": {"name": "r²SCAN without spin–orbit coupling or phonons, as the bare bands' conductivity masses, averaged over each edge's carriers at 300 K", "program": "The DFT code and BoltzTraP2 26.3.1", "known_error": "In our tests against HSE06 with spin–orbit coupling, r²SCAN's mean masses were 8% off for the electrons of 12 semiconductors and 13% off for the holes of nine, which were mostly too light."}, "notes": ["A carrier's mass is the harmonic mean over directions.", "The distance to the next band is the least at one k-point, among the states within 0.1 eV of the edge.", "Spin–orbit coupling splits a degenerate valence top, and can make the holes' density-of-states mass lighter.", "The remaining notes are on the crystal's structure and ground state.", "The gap in r²SCAN is typically 20 to 30% too narrow, by our tests."], "structure": {"cell": {"a": 3.81, "c": 56.044}, "sites": [["Zn", "1a", 0, 0, 0], ["Zn", "1a", 0, 0, 0.1112], ["Zn", "1a", 0, 0, 0.2778], ["Zn", "1a", 0, 0, 0.4444], ["Zn", "1a", 0, 0, 0.6666], ["Zn", "1a", 0, 0, 0.7778], ["Zn", "1b", "1/3", "2/3", 0.0556], ["Zn", "1b", "1/3", "2/3", 0.2222], ["Zn", "1b", "1/3", "2/3", 0.3888], ["Zn", "1b", "1/3", "2/3", 0.5555], ["Zn", "1b", "1/3", "2/3", 0.7222], ["Zn", "1b", "1/3", "2/3", 0.8889], ["Zn", "1c", "2/3", "1/3", 0.1667], ["Zn", "1c", "2/3", "1/3", 0.3333], ["Zn", "1c", "2/3", "1/3", 0.4999], ["Zn", "1c", "2/3", "1/3", 0.6111], ["Zn", "1c", "2/3", "1/3", 0.8333], ["Zn", "1c", "2/3", "1/3", 0.9445], ["S", "1a", 0, 0, 0.0416], ["S", "1a", 0, 0, 0.1528], ["S", "1a", 0, 0, 0.3194], ["S", "1a", 0, 0, 0.486], ["S", "1a", 0, 0, 0.7082], ["S", "1a", 0, 0, 0.8194], ["S", "1b", "1/3", "2/3", 0.0973], ["S", "1b", "1/3", "2/3", 0.2639], ["S", "1b", "1/3", "2/3", 0.4305], ["S", "1b", "1/3", "2/3", 0.5972], ["S", "1b", "1/3", "2/3", 0.7639], ["S", "1b", "1/3", "2/3", 0.9306], ["S", "1c", "2/3", "1/3", 0.2084], ["S", "1c", "2/3", "1/3", 0.3749], ["S", "1c", "2/3", "1/3", 0.5415], ["S", "1c", "2/3", "1/3", 0.6527], ["S", "1c", "2/3", "1/3", 0.8749], ["S", "1c", "2/3", "1/3", 0.9861]], "relaxed_in": "r²SCAN", "starting_structure": "a calculated one from the Materials Project"}, "values": {"electron_mass_mₑ": 0.22, "electron_masses_by_direction_mₑ": {"in the ab plane": 0.21, "along c": 0.25}, "electron_density_of_states_mass_mₑ": 0.2, "effective_density_of_conduction_states_at_300_K_per_cm3": 2.3e+18, "conduction_bottom_at": "Γ", "distance_to_the_next_conduction_band_eV": 0.02, "hole_mass_mₑ": 1.4, "hole_masses_by_direction_mₑ": {"in the ab plane": 1.1, "along c": 2.7}, "hole_density_of_states_mass_mₑ": 1.9, "effective_density_of_valence_states_at_300_K_per_cm3": 6.6e+19, "valence_top_at": "Γ", "distance_to_the_next_valence_band_eV": 0.0}, "measured": ["Measured on ZnS (phase not stated): electron mass 0.28 m_e (at Γ).", "Measured on ZnS (wurtzite, P63mc): electron mass 0.28 m_e (in the basal plane).", "Measured on ZnS (wurtzite, P63mc): electron mass 0.28 m_e (along c).", "Measured on ZnS (phase not stated): electron mass 0.28 m_e (300 K).", "Measured on ZnS (phase not stated): hole mass 0.57 m_e (weighted average).", "Measured on ZnS (wurtzite, P63mc): hole mass 0.48 m_e (in the basal plane, A valence band).", "Measured on ZnS (hexagonal): hole mass 1.4 m_e (along c, heavy hole).", "Measured on ZnS (phase not stated): hole mass 0.59 m_e.", "Measured on ZnS (α, P63mc): hole mass 0.5 m_e (in the basal plane).", "Measured on ZnS (phase not stated): hole mass 0.58 m_e (300 K, zincblende and wurtzite not distinguished).", "Measured on ZnS (P63mc): hole mass 1.4 m_e (along c, top)."], "ground_state": {"method": "r²SCAN", "program": "dft", "energy_above_hull_meV_per_atom": 0, "magnetic_order": "none"}, "notes_on_the_results": {"notes": ["Two bands meet at the valence top, to within 5 meV."]}, "run_times": {"this_property": ["r²SCAN single point with band energies, 8 runs (36 atoms, 36 k-points): from 20 s (bands at 16 k-points) to 2.2 min (bands at 160 k-points) on 16 vCPUs (AMD EPYC), summing to 10 min.", "BoltzTraP2, band interpolation and Boltzmann transport (36 atoms, 26 bands, 118 irreducible k-points): 25 s on 4 vCPUs (AMD EPYC).", "Together these used 2.7 vCPU-hours."]}}